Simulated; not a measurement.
{"formula": "Sr4IrO6", "space_group": "R-3c", "property": "lattice thermal conductivity", "of": {"temperature_K": 300}, "method": {"name": "the phonons' Boltzmann equation with three-phonon, four-phonon and isotope scattering but none by spins, and wave-like tunnelling between branches, on forces from r²SCAN", "program": "The DFT code, phono3py 4.13 and FourPhonon 1.3, with our own scripts for the force constants", "known_error": "Our test against measurement left out runs that failed such a check."}, "notes": ["Wavevectors q are in the reciprocal axes of the conventional cell.", "The values leave out spin–orbit coupling.", "The remaining notes are on the crystal's structure and ground state.", "The ground state's two gaps alone don't show whether spin–orbit coupling has inverted the bands.", "The magnetic orders were compared without spin–orbit coupling, which is strong on Ir, and can change which is lowest.", "r²SCAN can choose the wrong magnetic order, or give one to a crystal that really has none."], "caution": "Some of these results are doubtful; see the notes after them.", "structure": {"cell": {"a": 9.759, "c": 11.85}, "sites": [["Sr", "6a", 0, 0, 0.25], ["Sr", "18e", 0.3659, 0, 0.25], ["Ir", "6b", 0, 0, 0], ["O", "36f", 0.0269, 0.1846, 0.4008]], "relaxed_in": "r²SCAN", "starting_structure": "a measured one from the Crystallography Open Database"}, "values": {"conductivity_W_per_m_K": null}, "ground_state": {"method": "r²SCAN", "program": "dft", "energy_above_hull_meV_per_atom": 0, "magnetic_order": "ferromagnetic", "kind_of_order_is_decided_in_this_method": false}, "notes_on_the_results": {"notes": ["The conductivity isn't settled, since the fitted force constants miss the cubic forces by 32.4%, where the limit is 25%. That is a failure of the fit, which in a magnet or a metal can come of the electrons changing their state as the atoms move.", "The solution itself came to 3.78 W/(m K), as a mean over directions. That and the figures below may be far off, and count as no values. The force constants were fitted to the forces in 64 randomly displaced supercells, without the long-range forces of Born charges, for which the crystal's gap in r²SCAN is too narrow.", "By direction, the solution came to 3.38 W/(m K) in the plane of a and b, and 4.60 along c.", "The forces are those of its ferromagnetic order at 0 K. Its spins then have less symmetry than the crystal, so the fit averages the force constants over their domains, and misses the harmonic forces by 8.0%. Heat that the spins carry is left out, and so is their scattering of phonons. In our test at 300 K, MnF₂, MnO and MnTe, and NiO and Fe₂O₃ with a U, came out at 0.7 to 1.4 times their measured conductivities, but Cr₂O₃ at 3.4 times.", "The heat capacity is 2.39 MJ/(m³ K). In displacements as large as classical thermal motion's, the cubic forces are 16% of the harmonic ones. The strongest bonds set that figure, which says little of a loosely held atom. Over all the modes, most of which carry little heat, the phonons' widths are on average 2.3% of their frequencies. Four-phonon collisions make 3% of the scattering of those that carry the heat.", "Half of the heat is carried by phonons below 67 cm⁻¹, and nine tenths below 159, in a spectrum that reaches 581. Half is carried by free paths of over 19 nm, in modes that hold 1.3% of the heat capacity. Half is carried by phonons that are faster than 2.6 km/s, and half by those that live longer than 6.2 ps. These medians follow whichever modes still carry the heat, so more scattering can raise them.", "By frequency, in steps of 50 cm⁻¹ from zero, the shares of the heat are 38, 38, 13, 3, 2, 1 and 1%, with 5% above 350. By branch, counted from the lowest at each wavevector, the first 6 carry 17, 21, 25, 5, 7 and 1%, and the other 60 together 23%.", "These are the 8 modes with the largest shares of the heat on this mesh of 375 wavevectors, each with its number of equivalent wavevectors, its frequency, speed and lifetime, and their joint share: branch 3 at q = (1/5, 0, 0), ×6, 36 cm⁻¹, 4.5 km/s, 18 ps, 4.5%; branch 3 at q = (0, 0, 1/5), ×2, 33 cm⁻¹, 5.7 km/s, 39 ps, 3.6%; branch 3 at q = (1/5, 0, 1/5), ×6, 48 cm⁻¹, 5.0 km/s, 13 ps, 3.1%; branch 3 at q = (0, 1/5, 1/5), ×6, 49 cm⁻¹, 4.9 km/s, 12 ps, 2.8%; branch 2 at q = (1/5, 0, 0), ×6, 24 cm⁻¹, 3.0 km/s, 24 ps, 2.6%; branch 2 at q = (0, 1/5, 1/5), ×6, 29 cm⁻¹, 2.9 km/s, 26 ps, 2.0%; branch 3 at q = (1/5, 1/5, 1/5), ×12, 69 cm⁻¹, 4.3 km/s, 6.9 ps, 2.0%; branch 1 at q = (1/5, 0, 0), ×6, 16 cm⁻¹, 2.3 km/s, 30 ps, 1.9%. The modes nearest Γ also stand for the longer waves that the mesh misses, so their shares, and those of the lowest frequencies, depend on the mesh.", "It would be 3% higher without four-phonon scattering, the same with one isotope of each element, and the same by relaxation times, which treat every collision as resisting the flow. Tunnelling between modes gives 12% of it, or 0.45 W/(m K), which is left out of the shares of the heat above. Tunnelling isn't calculated again for any figure in grains, with one isotope or without four-phonon scattering. Our own correction for the longest sound waves, which phono3py's mesh samples poorly, gives 10% of the conductivity. In grains of 100 nm, whose walls scatter every phonon, it is 3.02 W/(m K), or 80% as much.", "A separate calculation of its harmonic spectrum, by frozen waves, found no imaginary mode at its own wavevectors.", "The remaining notes are on the crystal's structure and ground state.", "The magnetic order is undecided, since the lowest states are too close to rank with confidence.", "A distortion to a lower symmetry strains the crystal by up to 0.9% and shifts atoms by up to 0.04 Å, which is averaged out in the structure that is given.", "Without a U, the gap in r²SCAN of a compound with moments on an open d shell can be several times too narrow."]}, "run_times": {"this_property": ["Drawing of randomly displaced supercells: 2 s on 4 vCPUs (Intel Xeon).", "r²SCAN single point, 60 runs (spin-polarised): from 77 s (66 atoms, 2×2×2 k-mesh) to 37 min (110 atoms, 12 k-points) on 16 vCPUs, summing to 8.5 h.", "r²SCAN single point, 8 runs (spin-polarised): from 8.8 min (88 atoms, 2×2×2 k-mesh) to 61 min (110 atoms, 2×2×2 k-mesh) on 32 vCPUs, summing to 4.0 h.", "r²SCAN single point, with its SCF unconverged, 4 runs (spin-polarised): from 6.4 min (88 atoms, 2×2×2 k-mesh) to 27 min (110 atoms, 2×2×2 k-mesh) on 16 vCPUs, summing to 64 min.", "phono3py and FourPhonon, phonon Boltzmann transport with three-phonon scattering and randomly sampled four-phonon processes, after a fit of force constants to given forces (22 atoms, 375 three-phonon q-points): 5.7 min on 16 vCPUs (Intel Xeon).", "Together these used 282 vCPU-hours."]}}